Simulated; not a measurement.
{"formula": "BaSr2Al5", "space_group": "P6_3/mmc", "property": "electric field gradients and quadrupole couplings", "method": {"name": "r²SCAN", "program": "dft", "known_error": "In our tests on 74 crystals, 83 quadrupole couplings of various elements lay typically 10% from the measured ones, and within 25% four times in five, though small ones can be far off."}, "notes": ["The gradients are for atoms at rest. Vzz is the tensor's principal value of largest size. A coupling is the size of eQVzz/h, for the isotope's tabulated quadrupole moment Q (Stone, IAEA, INDC(NDS)-0833, 2021). A site's number counts its element's sites in the structure's order."], "caution": "Some of these results are doubtful; see the notes after them.", "structure": {"cell": {"a": 5.884, "c": 14.542}, "sites": [["Ba", "2a", 0, 0, 0], ["Sr", "4f", "1/3", "2/3", 0.1267], ["Al", "4f", "1/3", "2/3", 0.6081], ["Al", "6h", 0.8398, 0.6796, 0.25]], "relaxed_in": "r²SCAN", "starting_structure": "a calculated one, made by putting other elements into a structure from the Materials Project or the Crystallography Open Database and relaxing it with the learned potential PET-OMat"}, "values": {"sites": {"Ba": {"Vzz_1e21_V_per_m2": -1.67, "asymmetry": 0.0, "isotope": "137Ba", "quadrupole_coupling_size_MHz": 9.51, "highest_NQR_line_MHz": 4.76}, "Sr": {"Vzz_1e21_V_per_m2": 1.17, "asymmetry": 0.0, "isotope": "87Sr", "quadrupole_coupling_size_MHz": 8.61, "highest_NQR_line_MHz": 1.43}, "Al1": {"Vzz_1e21_V_per_m2": -0.9, "asymmetry": 0.0, "Vzz_axis": "along c", "isotope": "27Al", "quadrupole_coupling_size_MHz": 3.19, "highest_NQR_line_MHz": 0.957}, "Al2": {"Vzz_1e21_V_per_m2": 0.85, "asymmetry": 0.56, "Vzz_axis": "at right angles to c", "isotope": "27Al", "quadrupole_coupling_size_MHz": 3.0, "highest_NQR_line_MHz": 0.853}}}, "ground_state": {"method": "r²SCAN", "program": "dft", "energy_above_hull_meV_per_atom": 0, "magnetic_order": "none"}, "notes_on_the_results": {"notes": ["At Al1, a coarser mesh of k-points changes the gradient by 7%.", "By Löwdin's projections, Al1's p orbital along the axis of Vzz holds 0.80 electrons, and the two across it 0.74 each on average; Al2's p orbital along the axis of Vzz holds 0.65 electrons, and the two across it 0.77 each on average. These counts move charge from anions to cations, so they compare only between sites with like neighbours, and to about 0.03 electron. In our tests an imbalance of under 0.2 electron followed the gradient poorly.", "At Ba and Sr, a coarser mesh of k-points may change the gradient by up to a quarter, or by 0.04 × 10²¹ V/m² where it is small."]}, "run_times": {"this_property": ["r²SCAN single point with electric field gradients, 2 runs (16 atoms): 8 s (324 k-points) and 11 s (605 k-points) on 16 vCPUs (AMD EPYC).", "r²SCAN single point (16 atoms, 324 k-points): 12 s on 16 vCPUs (AMD EPYC).", "Together these used 8.3 vCPU-minutes."]}}